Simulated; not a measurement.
{"formula": "InGa2Sb3", "space_group": "Cc", "property": "point defect", "of": {"defect": "Sb on Ga's site", "site": ["Ga", "4a", 0.0002, 0.4168, -0.0002]}, "method": {"name": "r²SCAN+rVV10 supercell at one k-point, searched from several starting structures in PBEsol, corrected for its size, and set against HSE06's band edges", "program": "VASP 6.6.1, with our DFT code for the band edges and the permittivity, and pydefect 0.10.1 for the correction", "known_error": "This sort of defect wasn't checked systematically, but donors' levels deeper than 0.1 eV were 0.4 eV from measured ones on average, and anion vacancies' 0.6 eV; formation energies were 0.5 eV off for Schottky and Frenkel pairs, nearly all in halides, and a like calculation of neutral oxygen vacancies was 0.8 eV off."}, "notes": ["Charges from +2 to −4 were calculated, in a supercell of 48 atoms whose images lie 11.7 Å apart. There, at one mean-value k-point, away from Γ, VASP relaxed 32 defect structures with PBEsol, and then, with r²SCAN+rVV10, the best at each charge that the defect held. A relaxation stops, often at its first step in the second functional, once it is predicted to gain under 4 meV more in the first or 8 meV in the second, and that gain is counted. One that runs out of steps may have up to 50 meV left. The size correction (after Kumagai and Oba) uses a static permittivity of 14.4 to 15.1 by axis, from our DFT code's perturbation theory with r²SCAN. That functional gives this crystal a direct gap of only 0.32 eV, so the permittivity is a rough one, from a coarse k-mesh that avoids the points of high symmetry. Of two sites it is on the one that is lowest at a charge of +2, by 0.03 eV in PBEsol. Its other charges were started only there, and on another site its levels may differ.", "The remaining notes are on the crystal's structure and ground state.", "The ground state's two gaps alone don't show whether spin–orbit coupling has inverted the bands.", "With spin–orbit coupling a gap in r²SCAN+rVV10 is usually too narrow, unless the bands are inverted, so it needn't be nearer the real one than the gap without."], "caution": "Some of these results are doubtful; see the notes after them.", "structure": {"cell": {"a": 7.64, "b": 13.249, "c": 7.629, "beta": 109.3}, "sites": [["In", "4a", 0, 0.0855, 0], ["Ga", "4a", 0.0002, 0.4168, -0.0002], ["Ga", "4a", 0.4995, 0.246, 0.9993], ["Sb", "4a", 0.3652, 0.4079, 0.1119], ["Sb", "4a", 0.3684, 0.2412, 0.6294], ["Sb", "4a", 0.3898, 0.0817, 0.1312]], "relaxed_in": "r²SCAN+rVV10", "starting_structure": "a calculated one from the Alexandria database"}, "values": {"host_band_gap_eV": 0.64, "stable_charges": [2, 1, 0], "transition_levels": [{"charges": "+2/+1", "above_valence_band_eV": 0.34, "below_conduction_band_eV": 0.3}, {"charges": "+1/0", "above_valence_band_eV": 0.58, "below_conduction_band_eV": 0.06}], "formation_energy_with_fermi_level_at_valence_band_top_eV": {"+2": 0.89, "+1": 1.23, "0": 1.82, "-1": 3.09}, "formation_energy_with_fermi_level_in_mid_gap_eV": 1.53, "growth_for_these_energies": {"favours_the_defect": "most", "chemical_potentials_from_elements_at_0_K_eV": {"Sb": 0.0, "Ga": -0.41}, "in_equilibrium_with": ["the phases into which the crystal would decompose, in its place", "elemental Sb", "solid GaSb from the Materials Project"]}, "opposite_growth": {"chemical_potentials_from_elements_at_0_K_eV": {"Sb": -0.4, "Ga": -0.01}, "in_equilibrium_with": ["the phases into which the crystal would decompose, in its place", "elemental In", "solid GaSb from the Materials Project", "solid InSb from the Materials Project"], "adds_to_formation_energy_eV": 0.8}, "unpaired_electrons": {"+2": 0, "+1": 1, "0": 0}, "capture_of_a_carrier": {"charge_before": 1, "captures": "hole", "zero_phonon_line_eV": 0.35, "relaxation_energy_eV": 0.1, "mean_phonon_energy_meV": 16, "huang_rhys_factor": 6.1, "classical_barrier_to_nonradiative_capture_eV": 0.16, "emission_peak_if_radiative_eV": 0.25, "emission_width_at_300_K_eV": 0.17}}, "ground_state": {"method": "r²SCAN+rVV10", "program": "our DFT code", "energy_above_hull_meV_per_atom": 7, "magnetic_order": "none"}, "notes_on_the_results": {"notes": ["Aligned by the mean electrostatic potential, HSE06's valence-band top lies 0.14 eV below r²SCAN+rVV10's, and its conduction-band bottom 0.20 eV above r²SCAN+rVV10's, whose gap is 0.31 eV with the supercell's settings. These values leave out spin–orbit coupling, which narrows the ground state's gap by 0.22 eV. Unless it is said below, a deep level stays put while those edges move, so its depth changes by that edge's shift.", "At a charge of +2, it has 4 Sb at 2.82 to 2.86 Å, where Ga had 4 Sb at 2.65 Å. At a charge of +1, with one unpaired electron and 79% of the atoms' spin on five Sb, it has 4 Sb at 2.88 to 2.91 Å, where Ga had 4 Sb at 2.65 Å. At a charge of 0, it has 3 Sb at 2.80 to 2.84 Å, 1 In at 3.35 Å and 2 Ga at 3.36 to 3.42 Å, where Ga had 4 Sb at 2.65 Å (of which 1 Sb is now 3.86 Å away), and lies 1.6 Å off the site.", "These energies put the crystal 7 meV per atom above its competing phases of other formulas, which is within the functional's error, so it is taken as level with them, which narrows the chemical potentials' range or fixes them.", "At a charge of +1 the defect can capture a hole from the valence-band top, which frees 0.35 eV. The atoms then move, by 2.9 amu^½ Å in mass-weighted distance, and give 0.10 eV to phonons, so the emission peaks at 0.25 eV. By the forces that set off that motion, the phonons' mean energy is 16 meV, and so the Huang–Rhys factor is 6.1. That makes the band 0.09 eV wide at half its height in the cold, and 0.17 eV at 300 K. The two states' parabolas cross 0.16 eV up, which is the classical barrier to capture without light. Any error in HSE06's gap passes into these energies. Stiff modes rule the phonons' mean energy, so the Huang–Rhys factor is a lower bound. In our tests in GaN, this method's emission peaks were 0.15 to 0.9 eV too low.", "These further numbers aren't settled. At a charge of +1 the search for a trapped electron found one that is bound by 0.20 eV, but only 17% of it lies on its leading atom. The distortion that traps the electron costs 0.13 eV, so that its light would peak at 0.31 eV.", "With the Fermi level at the valence-band top, the formation energy is 4.13 eV at a charge of −2, 5.52 eV at −3 and 6.97 eV at −4. By these runs those charges are never stable, and in a larger cell the defect may not keep them.", "The charge +1 is stable by only 0.12 eV, which is within this method's error, so it may not be stable at all. Only the nearest neighbours are listed, so longer bonds may be left out.", "The remaining notes are on the crystal's structure and ground state.", "In r²SCAN+rVV10, a gap as narrow as this crystal's is often half the real one, or less."]}, "run_times": {"this_property": ["Our DFT code, r²SCAN single point, 2 runs (12 atoms): 6 s (3×3×3 k-mesh) and 38 s (5×5×5 k-mesh) on 4 vCPUs.", "Our DFT code, r²SCAN single point with band energies, 4 runs (12 atoms, 4×4×4 k-mesh): from 13 s (bands at 4 k-points) to 68 s (bands at 94 k-points) on 4 vCPUs, summing to 1.9 min.", "Our DFT code, HSE06 single point with band energies (12 atoms, 36 k-points, bands at 1 k-point): 3.6 min on 16 vCPUs (Intel Xeon).", "Our DFT code, r²SCAN DFPT permittivity and Born charges with their ground state (12 atoms, 3×3×3 k-mesh): 8.5 min on 4 vCPUs (AMD EPYC 9R45).", "Our DFT code, r²SCAN DFPT Γ-point phonons with their ground state (12 atoms, 3×3×3 k-mesh): 3.0 min on one H100 GPU.", "pydefect, finite-size charge corrections, 41 runs: 2 to 3 s each on 4 vCPUs (AMD EPYC), summing to 96 s.", "Its runs, timed or not, include those on the perfect crystal, and any on an element, but not those behind its hull of competing phases."]}}